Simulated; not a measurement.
{"formula": "Fr2SnCl4", "space_group": "I4/mmm", "property": "refractive index and optical absorption", "method": {"name": "r²SCAN+rVV10 by independent particles, moved to HSE06's gap, without excitons, local fields, phonons or spin–orbit coupling", "program": "dft", "known_error": "In our tests on 54 crystals with direct gaps over 1.2 eV, it missed the refractive index measured below the gap by 3% on average, while Abbe numbers were about a quarter too high, and absorption near the edge was often only half the measured."}, "notes": ["The onsets share the error of HSE06's gap. In our tests on 31 oxides and halides of Zn, Cd, Ga, In, Ge, Sn or Sb, HSE06's gap was nearly always narrower than the measured one, by 0.55 eV on average.", "If this is a halide perovskite, its gap with the coupling is far too narrow: in our tests by 0.5 eV with germanium, and in static cubic cells by 1.1 to 2.1 with tin and 1.5 with lead.", "Coordinates of k are in the reciprocal axes of the conventional cell.", "The remaining notes are on the crystal's structure and ground state.", "Nearly all the compounds of Fr from which the hull is built are copies of like elements' compounds, so a missing competing phase is likelier than usual.", "The gap of a halide in r²SCAN+rVV10 is typically 25 to 35% too narrow, by our tests.", "With spin–orbit coupling a gap in r²SCAN+rVV10 is usually too narrow, so it needn't be nearer the real one than the gap without."], "caution": "Some of these results are doubtful; see the notes after them.", "structure": {"cell": {"a": 5.507, "c": 17.513}, "sites": [["Fr", "4e", 0, 0, 0.3587], ["Sn", "2a", 0, 0, 0], ["Cl", "4c", 0, 0.5, 0], ["Cl", "4e", 0, 0, 0.1607]], "relaxed_in": "r²SCAN+rVV10", "starting_structure": "a guess, made by putting other elements into another crystal's structure, with its cell estimated from like compounds, by learned potentials and a fit to DFT's volumes"}, "values": {"refractive_index_at_long_wavelengths": 1.96, "electronic_permittivity": 3.83, "refractive_index_at_589_nm": 2.45, "refractive_index_at_589_nm_by_polarisation": {"across c": 2.69, "along c": 1.9}, "birefringence_at_long_wavelengths": 0.181, "birefringence_at_589_nm": 0.79, "abbe_number": null, "onset_of_direct_absorption_at_1_per_μm_eV": 2.03, "onset_above_band_gap_eV": 0.0, "onset_of_direct_absorption_at_10_per_μm_eV": 2.22, "direct_absorption_at_589_nm_per_μm": 6.9, "efficiency_of_an_ideal_solar_cell_0.5_μm_thick_by_direct_absorption_percent": 22.0}, "ground_state": {"method": "r²SCAN+rVV10", "program": "dft", "energy_above_hull_meV_per_atom": 21, "magnetic_order": "none"}, "notes_on_the_results": {"notes": ["Every transition is moved up by 0.43 eV, which makes the least direct gap 2.03 eV, as in HSE06. That is also its band gap.", "The transition across r²SCAN+rVV10's least direct gap, at the zone-boundary point k = (0.5, 0.5, 0), is allowed: its Kane energy 2|p|²/m is 3.65 eV, as a mean over polarisations (5.5 across c and 0.00 along c). Another strong transition lies only 0.10 eV higher, and isn't counted.", "Some polarisation reaches 1 per μm at 2.03 eV, and at 3.15 eV all of them do, a spread of 1.12 eV. By axis, it is first reached at 2.03 eV across c and 3.15 eV along c.", "Up to 9 eV, the mean ε₂, smoothed by 0.1 eV, has peaks of 1.8 at 2.3 eV, 2.6 at 3.8 eV, 2.0 at 5.5 eV and 3.4 at 6.6 eV.", "Light of 589 nm lies above the direct gap, so the index there is the real part of a complex one, which we haven't tested and which can change fast with the wavelength. The mean index doesn't rise from 656 nm to 486, where it is 2.20 and 2.01, so it has no Abbe number.", "Sunlight (AM1.5G) offers 13.9 mA/cm² above the band gap of 2.03 eV, of which a film 500 nm thick on a mirror, with no reflection at its front, absorbs 13.8. With only the radiative loss of a perfect absorber with that gap, a film's efficiency would be 22.0%.", "Spin–orbit coupling, which is left out, narrows the least direct gap by 0.18 eV, and may move the onsets by as much. The absorption at 589 nm could then be much stronger."]}, "run_times": {"this_property": ["HSE06 single point with band energies (7 atoms, 32 k-points, bands at 1 k-point): 8 s on 16 vCPUs (Intel Xeon).", "r²SCAN+rVV10 single point with independent-particle optics, 2 runs (7 atoms, 75 k-points): 25 s (1 k-point for the optics, 16 empty bands) and 1.8 min (46 empty bands, k·p interpolation between the k-points) on 4 vCPUs (Intel Xeon).", "Together these used 11 vCPU-minutes."]}}